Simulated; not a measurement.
{"property": "adsorption energy", "adsorbate": "N", "adsorbate_name": "nitrogen atom", "adsorbate_formula": "N", "surface": "bare WC(0001), ending in W", "series": ["Adsorption of single atoms on bare WC(0001), ending in W, changing the element", "Adsorption of NHx on bare WC(0001), ending in W, changing the number of H", "Adsorption of N on the bare close-packed faces of TiN, TaN and WC, changing the compound"], "definition": "The energy of the slab with one adsorbate, less those of the relaxed clean slab and the free adsorbate, so that a negative one means binding. It has no zero-point, thermal or spin–orbit term.", "method": "Plane-wave PAW DFT, with a dipole correction and Gaussian smearing of 0.2 eV, extrapolated to none. r²SCAN+rVV10 relaxed the slabs at a cutoff of 570 eV with a shifted 2×2 mesh, and their energies are single points with a Γ-centred 3×3 mesh. rev-vdW-DF2, vdW-DF2 and RPBE each relaxed the lowest structure and its references again, with no search of its own (so a looser form may be lower in it) and with the slab scaled to its own lattice, at 510 eV (570 for vdW-DF2). The free adsorbate is in a box, at Γ with 0.01 eV of smearing. The DFT code's cutoffs are the middle of a smooth edge, and its single points have its search for lower electronic states. The slab's runs have no spin, and that with the adsorbate was tested for a magnetic state.", "slab": "The slab was cut from the bulk crystal, with 7 atomic layers, and W outermost on both sides. The lowest 3 are held at the bulk's places. Its cell has 48 W and 36 C, and one adsorbate on one side, which is 1.14 per nm².", "search": "The learned potential PET-MAD with D3 and another learned potential proposed poses from 128 starts and 8 further moves. DFT took a few steps in 2 trials, and went on to relax 1. The search didn't look for reactions with the surface or for sites beneath it, which may lie lower. Starts were put in contact, so a barrier may lie between the gas and a structure here.", "known_errors": "Against 5 measured energies of small molecules on RuO₂, IrO₂ and TiN, r²SCAN+rVV10 failed our check. It missed them by 0.47 eV on average (41% of their mean), mostly binding too strongly. The other methods' errors in the energies were 31% in rev-vdW-DF2, 17% in vdW-DF2 and 36% in RPBE. Against the RPA on its own structures, on Cu, Ru, Mo and TiN, r²SCAN+rVV10 bound molecules more strongly by 0.42 eV on average (44%, in 38 cases), and atoms and radicals by 0.45 eV (12%, in 17). rev-vdW-DF2 did so by 21% and 13%. In 70 random cases, two searches that were at least as thorough as this one differed by over 0.05 eV in five (by up to 1.2 eV, or about 50%), and in a sixth only one of them found a minimum with the molecule whole. So a lower structure is missed in a few per cent or more. In 25 cases, 1.3 to 2 times the area moved the energy by 0.02 eV on average (1%), and 0.19 at most. On ten metallic faces two more held layers moved CO's and O's energies by 0.06 eV on average (2%), and by 0.13 at most.", "adsorption_energy_eV": {"r²SCAN+rVV10": -6.95, "rev-vdW-DF2": -7.31, "vdW-DF2": -6.86, "RPBE": -6.69}, "agreement": "The 4 functionals agree on the sign. They span 0.62 eV, or 9% of r²SCAN+rVV10's value.", "the_same_from_half_of_N2_eV": {"r²SCAN+rVV10": -2.16, "rev-vdW-DF2": -2.15, "vdW-DF2": -1.74, "RPBE": -1.63}, "in_r²SCAN+rVV10": {"geometry": {"about": "A bond here is a distance within 0.4 Å of the sum of two covalent radii, or 0.3 Å with H.", "binding": "It is bonded to 3 W of the surface, in a hollow with an atom of the next layer beneath it.", "bonds_to_the_surface": {"adsorbate N to surface W (which had 3 C among its neighbours)": {"ang": [2.0, 2.01, 2.02], "bond_index_ICOBI": [0.85, 0.81, 0.81]}}, "height_of_its_lowest_N_over_the_outermost_W_ang": 1.17, "largest_move_in_the_slab_but_for_H_ang": {"W": 0.05}, "shortest_distance_to_its_periodic_images_ang": 10.07}, "parts_of_the_energy_eV": {"straining_the_slab": 0.14, "joining_the_two_in_those_shapes": -7.09}, "rVV10's_term_within_the_whole_eV": -0.12, "bader_charges_e": {"net_on_the_adsorbate's_atoms": -1.33, "at_its_closest_bonds_before_and_after": {"surface W (which had 3 C among its neighbours)": [0.72, 1.13]}}, "work_function_clean_and_covered_eV": [5.17, 5.36], "d_band_centre_of_the_clean_site_from_the_fermi_level_eV": {"W": 0.42}, "moments_muB": {"free_adsorbate": 3.0, "clean_slab": 0.0, "slab_with_the_adsorbate": 0.0, "of_which_on_the_adsorbate_by_hirshfeld": 0.0}, "vibrations": {"about": "Harmonic and unscaled. The slab is fixed. Modes against the surface are rough, and those under 100 cm⁻¹ aren't listed.", "adsorbed_per_cm": [645, 425, 392], "change_of_zero_point_energy_on_adsorption_eV": 0.09}, "structure": {"about": "In Å, from the slab's nearest atom, with z along the outward normal.", "cell_ang": [[10.071, 0.0, 0.0], [-5.035, 8.721, 0.0], [0.0, 0.0, 25.0]], "adsorbate": ["N -0.82 -1.42 1.14"], "nearest_atoms_of_the_slab": ["W 0.00 0.00 0.00", "W -2.48 -1.43 0.00", "W 0.00 -2.86 0.00", "C -0.83 -1.43 -1.43", "W 2.57 -1.43 -0.04", "W -2.53 1.52 -0.04", "W -2.52 -4.37 -0.04", "C 1.69 0.02 -1.40", "C -0.83 1.47 -1.40", "C 1.69 -2.88 -1.39", "C -3.34 0.02 -1.40", "C -0.83 -4.33 -1.40", "C -3.34 -2.88 -1.40"]}}, "as_the_other_functionals_relaxed_it": {"rev-vdW-DF2": {"lattice_longer_by_percent": 0.3, "bond_from_its_N_to_W_ang": 2.0}, "vdW-DF2": {"lattice_longer_by_percent": 2.4, "bond_from_its_N_to_W_ang": 2.04}, "RPBE": {"lattice_longer_by_percent": 0.9, "bond_from_its_N_to_W_ang": 2.02}}, "orbital_levels_from_the_vacuum_eV": {"about": "An empty level within 1.2 eV of the vacuum is left out.", "r²SCAN+rVV10": {"free_adsorbate": {"highest_filled": -8.85, "lowest_empty": -3.11}}}, "runs_below": "They are those on the slab with its adsorbate, and any that ran out of memory. The references' had like inputs, and are left out with their warnings. The first steps were stopped after six on purpose, which the DFT code can call a failure.", "run_times": ["relaxations with a learned potential, and not DFT (85 atoms): 6 s on one shared H100.", "search for poses with the learned potential PET-MAD-S 1.6.0 and D3 (85 atoms): 279 s on 16 vCPUs (Intel Xeon).", "r²SCAN+rVV10 first steps from several poses in the DFT code (85 atoms): 263 s on 8 vCPUs (Intel Xeon).", "r²SCAN+rVV10 forces at displaced structures, for vibrations, in the DFT code (85 atoms): 283 s on 8 vCPUs (AMD EPYC).", "r²SCAN+rVV10 single point (85 atoms): 1,056 s on 16 vCPUs (Intel Xeon).", "rev-vdW-DF2 relaxation (85 atoms): 122 s on 8 vCPUs (Intel Xeon).", "rev-vdW-DF2 single point (85 atoms): 118 s on 8 vCPUs (Intel Xeon).", "vdW-DF2 relaxation (85 atoms): 96 s on 8 vCPUs (AMD EPYC).", "vdW-DF2 single point (85 atoms): 67 s on 8 vCPUs (AMD EPYC).", "RPBE relaxation (85 atoms): 106 s on 8 vCPUs (Intel Xeon).", "RPBE single point (85 atoms): 45 s on 8 vCPUs (AMD EPYC)."]}